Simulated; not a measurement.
{"formula": "MnNi6Ga5", "space_group": "Cmmm", "property": "plasma frequency and Fermi velocity", "method": {"name": "r²SCAN", "program": "The DFT code and BoltzTraP2 26.3.1", "known_error": "In our tests on 28 metals, its plasma frequencies missed the measured ones by 13% in the median and were mostly too high, most of all in the magnets Fe and FeSn, at 1.7 and 2.6 times the measured."}, "notes": ["BoltzTraP2 interpolated the bands from 6633 irreducible k-points. The sums over the Fermi surface are at 300 K, without spin–orbit coupling. The plasma frequency is Drude's, unscreened. All electrons are taken to have one mean free path λ, which isn't calculated. Correlations that make electrons heavier are left out.", "These are the figures of the magnetic order that is given, and can change much with that order.", "The remaining notes are on the crystal's structure and ground state.", "r²SCAN can give a metal moments that are too large, or that the real one lacks, and can choose the wrong order."], "structure": {"cell": {"a": 4.082, "b": 12.285, "c": 5.73}, "sites": [["Mn", "2a", 0, 0, 0], ["Ni", "4l", 0, 0.5, 0.2608], ["Ni", "8n", 0, 0.1714, 0.2497], ["Ga", "2d", 0, 0, 0.5], ["Ga", "4i", 0, 0.3398, 0], ["Ga", "4j", 0, 0.3338, 0.5]], "relaxed_in": "r²SCAN", "starting_structure": "a calculated one from the Alexandria database"}, "values": {"plasma_frequency_eV": 4.71, "rms_fermi_velocity_1e5_m_per_s": 4.82, "resistivity_times_mean_free_path_1e-16_ohm_m2": 11.1, "lowest_plasma_frequency_eV": 3.92, "highest_plasma_frequency_eV": 5.5, "resistivity_times_mean_free_path_along_best_axis_1e-16_ohm_m2": 8.47, "resistivity_times_mean_free_path_along_worst_axis_1e-16_ohm_m2": 15.1}, "ground_state": {"method": "r²SCAN", "program": "dft", "energy_above_hull_meV_per_atom": 31, "magnetic_order": "antiferromagnetic"}, "notes_on_the_results": {"notes": ["The plasma frequency is 5.50 eV along a, 4.58 along b and 3.92 along c, with a root mean square of 4.71. On their own k-mesh, these sums have 0.44 states per eV and atom at the Fermi level.", "The resistivity times λ is 8.47 × 10⁻¹⁶ Ω m² along a, 11.7 along b and 15.1 along c, with a harmonic mean of 11.1."]}, "run_times": {"this_property": ["r²SCAN single point with band energies, 50 runs (24 atoms, 288 k-points, spin-polarised): from 48 s (bands at 60 k-points) to 3.8 min (bands at 277 k-points) on 16 vCPUs, summing to 2.0 h.", "BoltzTraP2, band interpolation and Boltzmann transport, 5 runs (24 atoms): from 5 s (24 bands, 60 irreducible k-points) to 37 s (26 bands, 2,236 irreducible k-points) on 4 vCPUs (AMD EPYC), summing to 62 s.", "BoltzTraP2, band interpolation and Boltzmann transport (24 atoms, 26 bands, 6,633 irreducible k-points): 3.0 min on 32 vCPUs (AMD EPYC).", "Together these used 34 vCPU-hours."]}}